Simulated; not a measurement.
{"formula": "Ca2AuP", "space_group": "Amm2", "property": "Bader charges", "method": {"name": "r²SCAN, with Bader's analysis of the density", "program": "our DFT code", "known_error": "In our tests on over 100 crystals, our DFT code's and VASP's mean charges of an element differed by 0.01 e in the median, and by about 0.3 e at most, in perchlorates, where our DFT code's match a calculation with all the electrons."}, "notes": ["A Bader charge is not an oxidation state: in a salt it's usually smaller, and in an alloy it also counts how the atoms share the space.", "Our own script averages the atoms' charges, and gives any maximum of the density on a bond between two like atoms of a non-metal or metalloid to those atoms.", "Electrons between the atoms, as in an electride, count as an atom's unless the density has a maximum there.", "The values leave out spin–orbit coupling."], "caution": "The crystal's structure or ground state is in some doubt; see the notes after the results.", "structure": {"cell": {"a": 4.292, "b": 4.029, "c": 10.907}, "sites": [["Ca", "2a", 0, 0, 0], ["Ca", "2b", 0.5, 0, 0.278], ["Au", "2a", 0, 0, 0.7185], ["P", "2b", 0.5, 0, 0.5548]], "relaxed_in": "r²SCAN", "starting_structure": "a calculated one from the Alexandria database"}, "values": {"mean_charges_e": {"Ca": 1.42, "Au": -1.25, "P": -1.59}, "mean_basin_volumes_Å3": {"Ca": 14.1, "Au": 33.6, "P": 32.4}}, "ground_state": {"method": "r²SCAN", "program": "our DFT code", "energy_above_hull_meV_per_atom": 69, "magnetic_order": "none"}, "notes_on_the_results": {"notes": ["The remaining notes are on the crystal's structure and ground state.", "Another structure of this formula, one from Alexandria in space group P2_1/m, lies 47 meV per atom below the crystal.", "The ground state's bands, in r²SCAN, touch or overlap only slightly, and that functional can close a real gap."]}, "run_times": {"this_property": ["Our DFT code, r²SCAN single point with Bader charges (4 atoms, 2,160 k-points): 53 s on 4 vCPUs (Intel Xeon)."]}}